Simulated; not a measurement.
{"formula": "Sr3ZnSb2O9", "space_group": "P-3m1", "property": "Seebeck coefficient against doping and temperature", "of": {"carriers": "holes"}, "method": {"name": "Boltzmann equation at a constant relaxation time, on HSE06's bands with spin–orbit coupling, as our own script fitted them to its levels and r²SCAN's", "program": "The DFT code and BoltzTraP2 26.3.1", "known_error": "In our only tests with gaps over 1 eV in r²SCAN, on three oxides and TiCoSb, whose gaps reach 2.2 eV, it fell short of all 14 measured coefficients, typically by a third."}, "notes": ["BoltzTraP2 interpolated the bands from 129 k-points that symmetry leaves distinct, and misses further points near the edges by about 3 meV.", "Each mass is that of one parabolic band with as many holes and the same conductivity or Seebeck coefficient.", "The values without an axis are for grains of all orientations side by side.", "While one sign of carrier conducts, the coefficient depends on how the relaxation time changes with energy, and not on its length. The second set of values has scattering in proportion to the density of states, which in doped crystals missed measurements by more, nearly always falling short, and sometimes had the wrong sign.", "Doping only moves the Fermi level in the static crystal's bands, which is crude at 10²¹ per cm³. Phonon drag and polarons are left out, and whether the crystal can be so doped or so heated isn't calculated.", "The remaining notes are on the crystal's structure and ground state.", "The gap of an oxide of Zn, Cd, In or tetravalent Sn in r²SCAN is often half the real one."], "caution": "Some of these results are doubtful; see the notes after them.", "structure": {"cell": {"a": 5.648, "c": 6.961}, "sites": [["Sr", "1a", 0, 0, 0], ["Sr", "2d", "1/3", "2/3", 0.3504], ["Zn", "1b", 0, 0, 0.5], ["Sb", "2d", "1/3", "2/3", 0.8281], ["O", "3e", 0.5, 0, 0], ["O", "6i", 0.1691, 0.8309, 0.6753]], "relaxed_in": "r²SCAN", "starting_structure": "a calculated one, made by putting other elements into a structure from the Materials Project or the Crystallography Open Database and relaxing it with the learned potential PET-OMat"}, "values": {"net_doping_per_cm3": [1e+18, 1e+19, 1e+20, 1e+21], "seebeck_coefficient_microvolt_per_K": {"300 K": [740, 542, 346, 161], "600 K": [813, 615, 417, 220], "900 K": [851, 652, 454, 257]}, "seebeck_coefficient_with_scattering_by_density_of_states_microvolt_per_K": {"300 K": [638, 441, 256, 113], "600 K": [764, 566, 369, 186], "900 K": [817, 618, 421, 228]}, "seebeck_coefficient_by_axis_microvolt_per_K": {"a": {"300 K": [746, 548, 352, 165], "600 K": [815, 617, 418, 221], "900 K": [849, 650, 452, 254]}, "c": {"300 K": [708, 510, 314, 132], "600 K": [800, 601, 404, 214], "900 K": [864, 666, 468, 277]}}, "conductivity_over_relaxation_time_1e18_per_ohm_m_s": {"300 K": [0.016, 0.16, 1.6, 15], "600 K": [0.014, 0.14, 1.4, 13], "900 K": [0.012, 0.12, 1.2, 11]}, "conductivity_over_relaxation_time_by_axis_1e18_per_ohm_m_s": {"a": {"300 K": [0.02, 0.2, 2.0, 20], "600 K": [0.018, 0.18, 1.8, 17], "900 K": [0.015, 0.15, 1.5, 15]}, "c": {"300 K": [0.0073, 0.073, 0.72, 6.1], "600 K": [0.0051, 0.051, 0.51, 4.6], "900 K": [0.0044, 0.044, 0.44, 4.2]}}, "fermi_level_below_the_valence_band_top_eV": {"300 K": [-0.14, -0.08, -0.02, 0.06], "600 K": [-0.35, -0.24, -0.12, 0.02], "900 K": [-0.59, -0.41, -0.23, -0.04]}, "conductivity_mass_in_electron_masses": {"300 K": [1.8, 1.8, 1.8, 1.8], "600 K": [2.1, 2.1, 2.1, 2.1], "900 K": [2.4, 2.4, 2.4, 2.5]}, "seebeck_mass_in_electron_masses": {"300 K": [6.8, 6.8, 6.8, 6.8], "600 K": [5.9, 5.9, 5.9, 5.7], "900 K": [5.3, 5.3, 5.3, 5.2]}, "highest_power_factor_over_relaxation_time_1e10_W_per_m_K2_s": {"300 K": 40, "600 K": 64, "900 K": 75}, "doping_at_that_power_factor_per_cm3": {"300 K": 1e+21, "600 K": 1e+21, "900 K": 1e+21}, "seebeck_coefficient_at_that_power_factor_microvolt_per_K": {"300 K": 161, "600 K": 220, "900 K": 257}, "gap_of_these_bands_eV": 2.5}, "ground_state": {"method": "r²SCAN", "program": "dft", "energy_above_hull_meV_per_atom": 21, "magnetic_order": "none"}, "notes_on_the_results": {"notes": ["The bands are r²SCAN's, corrected by a fit to HSE06's own levels at 36 k-points. Near the edges the fit misses a point that is left out of it by about 5 meV, on average.", "The bands have a gap of 2.50 eV, against a gap of 1.52 eV in r²SCAN with spin–orbit coupling.", "Within 0.3 eV of their top, the valence bands have maxima at A (one valley), at A (one valley, shared by 2 bands, 0.02 eV lower) and at A (one valley, shared by 2 bands, 0.21 eV lower). Valleys with a barrier of under 15 meV between them count as one.", "The highest power factor is sought among the dopings of 10¹⁷ to 10²¹ per cm³ that give the coefficient the carriers' own sign, and leave the Fermi level within 0.5 eV of the gap. At 300, 600 and 900 K it is still rising at one of those limits."]}, "run_times": {"this_property": ["r²SCAN+SOC single point with band energies, 4 runs (15 atoms, 4×4×4 k-mesh): from 12 s (bands at 12 k-points) to 34 s (bands at 122 k-points) on 16 vCPUs (Intel Xeon), summing to 89 s.", "Gaussian-process model of a hybrid's correction to the bands, 3 runs: 1 s each on 4 vCPUs (Intel Xeon), summing to 3 s.", "HSE06+SOC single point with band energies, 2 runs (15 atoms, 18 k-points, light settings): 2.0 min (bands at 18 k-points) and 2.4 min (bands at 12 k-points) on 16 vCPUs (Intel Xeon).", "BoltzTraP2, band interpolation and Boltzmann transport (15 atoms, 10 bands, 129 irreducible k-points): 5 s on 4 vCPUs (Intel Xeon).", "BoltzTraP2, band interpolation and search for valleys (15 atoms, 10 bands, 129 irreducible k-points): 3 s on 4 vCPUs (Intel Xeon).", "Together these used 96 vCPU-minutes."]}}